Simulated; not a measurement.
{"formula": "Ca11Al14O32", "space_group": "C2", "property": "spin–orbit splittings at the band edges", "method": {"name": "r²SCAN with spin–orbit coupling", "program": "dft", "known_error": "In our tests on 11 semiconductors with no atom heavier than tellurium, r²SCAN's split-off energies were typically 5% under the measured ones (in Carrier and Wei, arXiv:cond-mat/0403409), while its gaps are usually too narrow, and its spin splittings have had only one test against measurement (Sakano et al., arXiv:1205.3005)."}, "notes": ["The bands, and so the gap, were made self-consistent with spin–orbit coupling, with no atom moved.", "Coordinates of k are in the reciprocal axes of the conventional cell.", "The remaining notes are on the crystal's structure and ground state.", "The gap in r²SCAN is typically 20 to 30% too narrow, by our tests."], "values": {"r²SCAN_gap_without_the_coupling_eV": 3.83, "r²SCAN_gap_with_the_coupling_eV": 3.83, "valence_top_at": "zone-boundary point k = (1, 0, −0.5)", "conduction_bottom_at": "Γ", "valence_spin_splitting_meV": 0, "valence_spin_splitting_coefficient_α_eV_Å": "under 0.05", "conduction_spin_splitting_meV": 0, "conduction_spin_splitting_coefficient_α_eV_Å": "under 0.05"}, "structure": {"cell": {"a": 16.972, "b": 11.986, "c": 11.945, "beta": 134.74}, "sites": [["Ca", "2a", 0, 0, 0], ["Ca", "2a", 0, 0.4742, 0], ["Ca", "2b", 0, 0.7275, 0.5], ["Ca", "4c", 0.1124, 0.8637, 0.8609], ["Ca", "4c", 0.1338, 0.3558, 0.3882], ["Ca", "4c", 0.2477, 0.1111, 0.6321], ["Ca", "4c", 0.2499, 0.6098, 0.8871], ["Al", "2a", 0, 0.7359, 0], ["Al", "2b", 0, 0.9886, 0.5], ["Al", "4c", 0.017, 0.5936, 0.2498], ["Al", "4c", 0.0176, 0.1269, 0.2868], ["Al", "4c", 0.1255, 0.3592, 0.8735], ["Al", "4c", 0.2263, 0.8772, 0.2124], ["Al", "4c", 0.2325, 0.8434, 0.7496], ["Al", "4c", 0.2492, 0.6098, 0.6251], ["O", "4c", 0.0325, 0.2602, 0.7382], ["O", "4c", 0.0434, 0.4652, 0.8492], ["O", "4c", 0.0556, 0.6449, 0.1548], ["O", "4c", 0.0622, 0.0582, 0.4525], ["O", "4c", 0.0644, 0.6787, 0.748], ["O", "4c", 0.0683, 0.0458, 0.8844], ["O", "4c", 0.0948, 0.8274, 0.034], ["O", "4c", 0.1008, 0.8968, 0.6555], ["O", "4c", 0.1475, 0.5534, 0.436], ["O", "4c", 0.1497, 0.1633, 0.3613], ["O", "4c", 0.1805, 0.4235, 0.2456], ["O", "4c", 0.1918, 0.0145, 0.2232], ["O", "4c", 0.1926, 0.7106, 0.6571], ["O", "4c", 0.2148, 0.4128, 0.8607], ["O", "4c", 0.2174, 0.3052, 0.0659], ["O", "4c", 0.2189, 0.2957, 0.6302]], "relaxed_in": "r²SCAN", "starting_structure": "a calculated one from the Materials Project"}, "ground_state": {"method": "r²SCAN", "program": "dft", "energy_above_hull_meV_per_atom": 14, "magnetic_order": "none"}, "notes_on_the_results": {"notes": ["Without the coupling, neither edge is a threefold level that lies clear of the other bands, so no split-off energy is given.", "Spins at the valence edge: the band's two branches lie within 1 meV of each other. Near the zone-boundary point k = (1, 0, −0.5) they have no splitting that is linear in k, or one with a coefficient under 0.05 eV Å.", "Spins at the conduction edge: the band's two branches lie within 1 meV of each other. Near Γ they have no splitting that is linear in k, or one with a coefficient under 0.05 eV Å."]}, "run_times": {"this_property": ["r²SCAN+SOC single point with band energies (57 atoms, 16 k-points, with a search for the band edges over many further k-points): 6.2 min on 16 vCPUs (AMD EPYC)."]}}